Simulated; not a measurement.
{"formula": "AcPdSbH", "space_group": "P3m1", "property": "Mössbauer parameters", "of": {"nucleus": "121Sb"}, "method": {"name": "r²SCAN", "program": "dft", "known_error": "In our tests its isomer shifts missed 16 measured ones by 0.5 mm/s on average, and its quadrupole couplings missed 83 measured ones of various elements, three of them Sb's, by 10% in the median."}, "notes": ["The parameters are for atoms at rest. Velocities are for the γ ray of 37.13 keV. The coupling is eQVzz, for the ground level's tabulated quadrupole moment Q of −543 mb (Stone, IAEA, INDC(NDS)-0833, 2021).", "The isomer shift is against InSb, from the density at the nucleus by a straight line that is fitted to the measured shifts of 16 sites. In our tests that line put InSb itself at +0.47 mm/s, and not at zero. How well it ranks similar crystals hasn't been tested.", "Spin–orbit coupling is left out, which can move the gradients at and beside Sb. In our tests it moved some heavy elements' by next to nothing, and Bi's in Bi₂Se₃ by over half."], "values": {"sites": {"Sb": {"isomer_shift_mm_per_s": 1.55, "quadrupole_coupling_mm_per_s": 4.21, "Vzz_1e21_V_per_m2": -9.59, "asymmetry": 0, "Vzz_axis": "along c"}}}, "structure": {"cell": {"a": 4.665, "c": 4.474}, "sites": [["Ac", "1a", 0, 0, 0], ["Pd", "1b", "1/3", "2/3", 0.4451], ["Sb", "1c", "2/3", "1/3", 0.5173], ["H", "1b", "1/3", "2/3", 0.0586]], "relaxed_in": "r²SCAN", "starting_structure": "a calculated one from the Alexandria database"}, "ground_state": {"method": "r²SCAN", "program": "dft", "energy_above_hull_meV_per_atom": 0, "magnetic_order": "none"}, "notes_on_the_results": {"notes": ["By Löwdin's projections, Sb's valence shell holds 1.45 s and 3.61 p electrons, of which the p orbital along the axis of Vzz holds 1.25 electrons, and the two across it 1.18 each on average. These counts move charge from anions to cations, so they compare only between sites with like neighbours, and to about 0.03 electron. In our tests an imbalance of under 0.2 electron followed the gradient poorly. In a few test crystals an s electron was worth about −19 mm/s of shift, and a p electron +1."]}, "run_times": {"this_property": ["r²SCAN single point with electric field gradients (4 atoms, 11,520 k-points): 39 s on 16 vCPUs (Intel Xeon).", "r²SCAN single point with electric field gradients (4 atoms, 4,860 k-points): 37 s on 4 vCPUs (AMD EPYC).", "r²SCAN single point (4 atoms, 2,940 k-points): 24 s on 4 vCPUs (AMD EPYC).", "Together these used 14 vCPU-minutes."]}}